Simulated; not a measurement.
{"material": "amorphous Si₈₁Zr₁₉ oxynitride with 65% N", "nominal_atomic_percent": {"N": 39.1, "O": 21.05, "Si": 32.28, "Zr": 7.57}, "how_its_cells_were_made": "The learned potential PET-MAD-S 1.6 cooled 6 melts of about 101 atoms (starting temperature 3700 to 4100 K) at 81 to 89 K/ps, with its pressure corrected to DFT's, to 45% of their starting temperature, and then to 300 K in a few ps. VASP, in r²SCAN+rVV10 without spin, then relaxed each glass's atoms and volume at 0 K. Springs kept the hot anions from pairing. So fast a quench leaves more disorder than a real glass has, and the composition may really crystallise or unmix.", "cells": 6, "density": {"method": "The volume that VASP's r²SCAN+rVV10 gave after the learned potential's quench.", "known_error": "It was 4% from the measured density (root mean square) in 45 oxide glasses and dense films.", "g_per_cm3": 3.37}, "thermal_conductivity": {"method": "Calculated by the harmonic theory of Allen and Feldman, in r²SCAN+rVV10 without spin, by our plane-wave PAW DFT code. That relaxed each cell's atoms again at its volume, to 0.003 eV/Å, and found its force constants by perturbation theory, at 500 eV and Γ. They were interpolated to 4×4×4 wavevectors, with the long-ranged forces of the Born charges. A mode's diffusivity sums its couplings to the others by the heat flux, and we gave that sum's delta function a Gaussian's standard deviation of 1.6 to 1.7 meV, which is four spacings of the lower half of the modes. The modes have Bose–Einstein statistics, and the structure is frozen at every temperature. Anharmonicity, the long free paths of sound waves, any electrons' heat and a film's interfaces are left out.", "known_error": "It usually reads low, and it failed its check on films. For about 55 bulk oxide glasses at room temperature, it gave a median 0.8 of the measured value, and 0.65 to 1.1 for eight in ten. About a quarter of those were measured as diffusivities, which we multiplied by our own heat capacities. For 19 oxide and nitride films the median was 0.8 too, but that range was 0.5 to 1.6, and it predicted the changes between one laboratory's films no better than assuming none. In–Zn and In–Ga–Zn oxides read 0.45 to 0.75, and no oxide of Hf or Zr could be checked. Other temperatures are nearly unchecked, and the cold values can be much lower still, as Si₃N₄'s was at 100 K.", "numerical_tests": "In tests on three to fourteen oxide cells each, other k-points, a higher cutoff or HSE06 moved the value at 300 K by under 2%. Twice the atoms moved Al₂O₃'s by 2%, and SiO₂'s by −1 ± 8%. VASP's force constants, with our own sum, agreed within 3% in two cells.", "at_300_k_w_per_m_k": 1.01, "its_standard_error_over_the_cells": 0.01, "by_cell_at_300_k_w_per_m_k": {"1": 0.981, "2": 1.02, "3": 1.03, "4": 0.97, "5": 1.07, "6": 0.995}, "thermal_diffusivity_at_300_k_mm2_per_s": 0.5, "by_temperature_w_per_m_k": {"100 K": 0.411, "150 K": 0.627, "200 K": 0.791, "250 K": 0.915, "300 K": 1.01, "400 K": 1.14, "500 K": 1.22, "600 K": 1.27}}, "minimum_thermal_conductivity": {"method": "Cahill and Pohl's formula, for comparison, with the speeds of sound from Voigt's averages of VASP's r²SCAN+rVV10 elastic constants. For those a learned potential proposed how the ions follow a strain.", "known_error": "For about 75 oxides and nitrides, the value at 300 K was a median 1.0 times the measured one, and 0.7 to 1.6 for eight in ten. Such cells' Young's moduli average about a fifth under the measured ones, so the speeds are probably a tenth low.", "longitudinal_and_transverse_speeds_km_per_s": [7.9, 4.38], "at_300_k_w_per_m_k": 1.3, "at_high_temperature_w_per_m_k": 1.7}, "thermodynamics": {"method": "Our harmonic sums over the same r²SCAN+rVV10 modes of our DFT code, at constant volume.", "known_error": "They weren't checked against measurements. They leave out anharmonicity, expansion, the glass transition and the configurational entropy.", "heat_capacity_j_per_g_k": {"100 K": 0.18, "150 K": 0.308, "200 K": 0.421, "250 K": 0.518, "300 K": 0.598, "400 K": 0.718, "500 K": 0.796, "600 K": 0.848}, "vibrational_entropy_at_300_k_j_per_k_and_mole_of_atoms": 12.6, "zero_point_energy_mev_per_atom": 102.0}, "vibrations": {"method": "Our sums over the same harmonic r²SCAN+rVV10 modes and Allen–Feldman diffusivities of our DFT code, with the cells pooled. A participation ratio is 1 where all atoms share a mode's energy equally.", "known_error": "They weren't checked against measurements. In four cells of various glasses, VASP's wavenumbers agreed within about 5 cm⁻¹ (root mean square). So small a cell describes the lowest band poorly, and overstates a localised mode's participation ratio.", "columns": ["per cent of the modes", "their mean diffusivity in mm²/s", "per cent of the conductivity at 300 K", "their mean participation ratio at Γ", "per cent of the infrared intensity at Γ, by the Born charges of every cell"], "by_wavenumber_per_cm": {"0 to 100": [2.8, 1.127, 10.7, 0.18, 0.3], "100 to 200": [10.8, 0.668, 23.1, 0.3, 1.2], "200 to 300": [12.6, 0.559, 20.9, 0.43, 2.5], "300 to 400": [12.9, 0.514, 17.8, 0.47, 4.1], "400 to 500": [11.6, 0.425, 11.5, 0.44, 8.4], "500 to 600": [8.9, 0.362, 6.3, 0.38, 8.6], "600 to 700": [7.6, 0.306, 3.7, 0.32, 7.5], "700 to 800": [8.1, 0.222, 2.3, 0.27, 13.3], "800 to 900": [7.1, 0.218, 1.5, 0.21, 18.4], "900 to 1000": [7.3, 0.215, 1.2, 0.18, 18.3], "1000 to 1100": [5.8, 0.24, 0.8, 0.16, 10.6], "1100 to 1200": [3.5, 0.181, 0.3, 0.08, 5.3], "1200 to 1300": [0.7, 0.05, 0.0, 0.03, 1.2], "1300 to 1400": [0.2, 0.046, 0.0, 0.02, 0.4]}}, "dielectric_response": {"method": "Perturbation theory in r²SCAN+rVV10 by our DFT code, on a shifted 2×2×2 mesh, with the ions' part from the harmonic modes at Γ. One soft mode can dominate that part in a cell, so these are medians over every cell.", "known_error": "These weren't themselves checked against measurements. In 356 oxide cells both constants were a median 2% above those of a method in VASP, whose static constant erred by about 25% against measured oxides. That one was 1.6 to 1.8 times too high for five of nine films with much La or Zr, and only 0.4 to 0.6 of the four highest measured constants, those of Nb₂O₅, SrTa₂O₆, LaLuO₃ and a bismuth borate.", "electronic_dielectric_constant": 3.98, "static_dielectric_constant": 9.68, "mean_born_charges_e": {"N": -2.48, "O": -2.1, "Si": 3.32, "Zr": 4.48}}, "run_times": ["r²SCAN+rVV10 relaxation, perturbation theory with a field and Allen–Feldman sums in our DFT code, 6 runs (98 to 103 atoms): 299 to 465 s each on 16 vCPUs (AMD EPYC)."]}